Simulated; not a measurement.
{"formula": "Y6PdAu5", "space_group": "Cmmm", "property": "Bader charges", "method": {"name": "r²SCAN, with Bader's analysis of the density", "program": "our DFT code", "known_error": "In our tests on over 100 crystals, our DFT code's and VASP's mean charges of an element differed by 0.01 e in the median, and by about 0.3 e at most, in perchlorates, where our DFT code's match a calculation with all the electrons."}, "notes": ["Sites are numbered by element in the order of the structure's list, and are given only where an element's atoms differ by 0.05 e or more.", "A Bader charge is not an oxidation state: in a salt it's usually smaller, and in an alloy it also counts how the atoms share the space.", "Our own script averages the atoms' charges, and gives any maximum of the density on a bond between two like atoms of a non-metal or metalloid to those atoms.", "Electrons between the atoms, as in an electride, count as an atom's unless the density has a maximum there.", "The values leave out spin–orbit coupling."], "structure": {"cell": {"a": 5.05, "b": 15.129, "c": 7.158}, "sites": [["Y", "4k", 0, 0, 0.2482], ["Y", "8n", 0, 0.3345, 0.2484], ["Pd", "2b", 0.5, 0, 0], ["Au", "2c", 0.5, 0, 0.5], ["Au", "4i", 0, 0.1642, 0], ["Au", "4j", 0, 0.1684, 0.5]], "relaxed_in": "r²SCAN", "starting_structure": "a calculated one from the Alexandria database"}, "values": {"mean_charges_e": {"Y": 1.72, "Pd": -1.6, "Au": -1.74}, "charges_of_unlike_sites_e": {"Au1": -1.76, "Au2": -1.77, "Au3": -1.71}, "mean_basin_volumes_Å3": {"Y": 15.6, "Pd": 28.0, "Au": 30.4}}, "ground_state": {"method": "r²SCAN", "program": "our DFT code", "energy_above_hull_meV_per_atom": 43, "magnetic_order": "none"}, "run_times": {"this_property": ["Our DFT code, r²SCAN single point with Bader charges (12 atoms, 320 k-points): 15 s on 16 vCPUs (AMD EPYC)."]}}